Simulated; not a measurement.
{"formula": "Y3Ni2Al6", "space_group": "Im-3m", "property": "plasma frequency and Fermi velocity", "method": {"name": "r²SCAN", "program": "The DFT code and BoltzTraP2 26.3.1", "known_error": "In our tests on 28 metals, its plasma frequencies missed the measured ones by 13% in the median and were mostly too high, most of all in the magnets Fe and FeSn, at 1.7 and 2.6 times the measured."}, "notes": ["BoltzTraP2 interpolated the bands from 145 irreducible k-points. The sums over the Fermi surface are at 300 K, without spin–orbit coupling. The plasma frequency is Drude's, unscreened. All electrons are taken to have one mean free path λ, which isn't calculated. Correlations that make electrons heavier are left out."], "values": {"plasma_frequency_eV": 2.22, "rms_fermi_velocity_1e5_m_per_s": 3.76, "resistivity_times_mean_free_path_1e-16_ohm_m2": 39.5}, "structure": {"cell": {"a": 9.283}, "sites": [["Y", "12e", 0.2698, 0, 0], ["Ni", "8c", 0.25, 0.25, 0.25], ["Al", "24h", 0, 0.3295, 0.3295]], "relaxed_in": "r²SCAN", "starting_structure": "a calculated one from the Alexandria database"}, "ground_state": {"method": "r²SCAN", "program": "dft", "energy_above_hull_meV_per_atom": 103, "magnetic_order": "none"}, "notes_on_the_results": {"notes": ["On their own k-mesh, these sums have 0.24 states per eV and atom at the Fermi level."]}, "run_times": {"this_property": ["r²SCAN single point with band energies, 7 runs (22 atoms, 5×5×5 k-mesh): from 5 s (bands at 29 k-points) to 66 s (bands at 320 k-points) on 16 vCPUs, summing to 2.9 min.", "BoltzTraP2, band interpolation and Boltzmann transport, 4 runs (22 atoms, 9 bands): from 3 s (16 irreducible k-points) to 6 s (145 irreducible k-points) on 4 vCPUs (Intel Xeon), summing to 15 s.", "Together these used 47 vCPU-minutes."]}}